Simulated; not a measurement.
{"formula": "BaGa2H2", "space_group": "P-3m1", "property": "phonon spectrum", "method": {"name": "harmonic phonons by finite displacements in r²SCAN", "program": "The DFT code for the forces and phonopy 4.13 for the interpolation, with our own scripts for the force constants and sums", "known_error": "In our tests on crystals that r²SCAN makes metals without moments, the entropy at 298 K was typically 2% from the measured one and at worst 13% too low (13 crystals), the highest optical frequency at Γ, without any longitudinal shift, typically 4% and at worst 14% (14), and the zone's boundary wasn't tested."}, "notes": ["The force constants are from frozen waves at 13 distinct wavevectors, on a superlattice that is at least 18 Å across.", "The electrons are smeared by 0.15 eV, which weakens any anomaly that comes from the Fermi surface.", "The sums over the modes are given whether or not the crystal survives to each temperature, and leave out anharmonicity, thermal expansion and the electrons' part.", "The k-points can move a metal's low modes far: in our tests a denser mesh raised one by half in one metal, and made a large imaginary one real in another.", "An instability that the Fermi surface causes between the calculated wavevectors could be missed, as could a weak one to a uniform strain.", "The Debye temperature is that of a Debye spectrum with the same mean frequency, and can lie far from the usual one, which rests on the sound waves.", "The dispersion's lines are in the reciprocal axes of the conventional cell, and run from Γ up to the wave that doubles the primitive cell. A point with * is interpolated, which is least sure for the lowest branches, and can make a real mode imaginary."], "caution": "Some of these results are doubtful; see the notes after them.", "values": {"has_imaginary_modes": false, "highest_frequency_cm-1": 1516, "optical_frequencies_at_gamma_cm-1": [98, 99, 99, 177, 204, 204, 693, 693, 844, 844, 1367, 1478], "frequencies_at_zone_boundary_cm-1": {"L": [64, 68, 92, 98, 127, 139, 167, 171, 193, 719, 776, 786, 824, 1462, 1486], "M": [67, 84, 90, 100, 114, 153, 167, 170, 196, 737, 760, 817, 839, 1418, 1432], "A": [74, 74, 79, 79, 97, 103, 178, 206, 206, 749, 749, 813, 813, 1502, 1506]}, "dispersion_cm-1": {"(ζ, 0, 0)": {"ζ = 0": [0, 0, 0, 98, 99, 99, 177, 204, 204, 693, 693, 844, 844, 1367, 1478], "ζ = 1/8*": [29, 30, 51, 98, 99, 103, 173, 203, 204, 698, 724, 839, 841, 1374, 1473], "ζ = 1/4": [52, 56, 89, 99, 101, 114, 164, 199, 199, 712, 773, 827, 834, 1389, 1460], "ζ = 3/8*": [65, 74, 95, 97, 115, 139, 158, 188, 197, 728, 772, 824, 834, 1406, 1444], "ζ = 1/2": [67, 84, 90, 100, 114, 153, 167, 170, 196, 737, 760, 817, 839, 1418, 1432]}, "(ζ, ζ, 0)": {"ζ = 0": [0, 0, 0, 98, 99, 99, 177, 204, 204, 693, 693, 844, 844, 1367, 1478], "ζ = 1/6*": [50, 70, 95, 99, 112, 113, 162, 194, 199, 711, 785, 815, 839, 1394, 1455], "ζ = 1/4": [63, 77, 98, 107, 124, 139, 151, 174, 196, 712, 784, 790, 852, 1412, 1437], "ζ = 1/3*": [63, 86, 86, 113, 139, 139, 155, 155, 195, 705, 778, 778, 858, 1425, 1425], "ζ = 1/2": [67, 84, 90, 100, 114, 153, 167, 170, 196, 737, 760, 817, 839, 1418, 1432]}, "(0, 0, ζ)": {"ζ = 0": [0, 0, 0, 98, 99, 99, 177, 204, 204, 693, 693, 844, 844, 1367, 1478], "ζ = 1/8*": [24, 24, 30, 97, 97, 108, 177, 204, 204, 701, 701, 841, 841, 1411, 1484], "ζ = 1/4": [45, 45, 56, 93, 93, 119, 177, 205, 205, 719, 719, 832, 832, 1484, 1491], "ζ = 3/8*": [63, 63, 78, 87, 87, 116, 177, 206, 206, 740, 740, 820, 820, 1492, 1516], "ζ = 1/2": [74, 74, 79, 79, 97, 103, 178, 206, 206, 749, 749, 813, 813, 1502, 1506]}}, "density_of_states": {"bin_width_cm-1": 100, "percent_of_modes": [24, 34, 2, 0, 0, 0, 0, 15, 12, 0, 0, 0, 0, 0, 13, 0]}, "mean_frequency_cm-1": 476, "mean_frequency_by_element_cm-1": {"Ba": 87, "Ga": 147, "H": 1000}, "debye_temperature_of_the_mean_frequency_K": 913, "widest_gap_cm-1": 509, "branch_groups": [{"branches": 9, "range_cm-1": [0, 206], "kinetic_energy_percent": {"Ga": 66, "Ba": 33}}, {"branches": 4, "range_cm-1": [693, 858], "kinetic_energy_percent": {"H": 100}}, {"branches": 2, "range_cm-1": [1367, 1516], "kinetic_energy_percent": {"H": 99}}], "zero_point_energy_meV_per_atom": 88.5, "vibrational_free_energy_meV_per_atom": {"50 K": 88, "100 K": 85, "200 K": 70, "298 K": 47, "600 K": -54, "1000 K": -238}, "vibrational_entropy_J_per_K_mol_atoms": {"50 K": 3.3, "100 K": 9.6, "200 K": 18.7, "298 K": 25.0, "600 K": 38.4, "1000 K": 49.8}, "isochoric_heat_capacity_J_per_K_mol_atoms": {"50 K": 6.4, "100 K": 11.5, "200 K": 14.7, "298 K": 16.9, "600 K": 21.2, "1000 K": 23.3}, "isochoric_specific_heat_at_298_K_J_per_g_K": 0.303, "mean_on_site_force_constant_N_per_m": {"Ba": 74, "Ga": 123, "H": 66}, "rms_displacement_along_one_axis_at_298_K_Å": {"Ba": 0.098, "Ga": 0.092, "H": 0.155}, "rms_displacement_along_one_axis_at_0_K_Å": {"Ba": 0.04, "Ga": 0.044, "H": 0.138}, "rms_displacement_by_axis_at_298_K_Å": {"Ba": {"c": 0.11, "perpendicular to c": 0.091}, "Ga": {"c": 0.097, "perpendicular to c": 0.09}, "H": {"c": 0.138, "perpendicular to c": 0.163}}}, "structure": {"cell": {"a": 4.513, "c": 4.96}, "sites": [["Ba", "1a", 0, 0, 0], ["Ga", "2d", "1/3", "2/3", 0.468], ["H", "2d", "1/3", "2/3", 0.131]], "relaxed_in": "r²SCAN", "starting_structure": "a measured one, of the deuterated compound, from the Crystallography Open Database"}, "ground_state": {"method": "r²SCAN", "program": "dft", "energy_above_hull_meV_per_atom": 0, "magnetic_order": "none"}, "notes_on_the_results": {"notes": ["The zone's boundary is listed only where a wave doubles the cell. The softest mode there has 85% of its kinetic energy on Ba and 15% on Ga, and moves the atoms mostly along c. Ba moves furthest.", "It's calculated as a metal, without LO–TO splitting, so if the real crystal has a gap, the top of each band of modes may be too low."]}, "run_times": {"this_property": ["r²SCAN single point (5 atoms, 1,152 k-points): 12 s on 4 vCPUs (Intel Xeon).", "r²SCAN single point, 66 runs: from 7 s (5 atoms, 1,152 k-points) to 77 s (20 atoms, 288 k-points) on 16 vCPUs, summing to 33 min.", "phonopy, phonon spectrum and thermal properties from given force constants (5 atoms): 2 s on 4 vCPUs (Intel Xeon).", "phonopy, phonon density of states from given force constants (5 atoms): 2 s on 4 vCPUs (Intel Xeon).", "phonopy, phonon dispersion from given force constants (5 atoms): 2 s on 4 vCPUs (Intel Xeon).", "Together these used 8.9 vCPU-hours."]}}